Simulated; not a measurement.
{"material": "amorphous Hf₀.₇Y₀.₃O₁.₈₅ on 4H-SiC", "family": "amorphous insulators on GaN and silicon carbide", "design": {"channel": "4H-SiC", "host": "Hf", "guest": "Y", "share": 0.3, "nitrogen": 0}, "what": "one cell of amorphous Hf₀.₇Y₀.₃O₁.₈₅", "formula": "Hf24Y10O63", "method": "Quenched from the melt with the learned potential PET-MAD, which also gave the vibrations, and relaxed with its cell in r²SCAN (our DFT code). The gap with vibrations is from one snapshot, so its difference from the gap at rest is noisy. A gap is at Γ. It passes over one filled level for every 20 anions, and up to as many empty ones that are spread over fewer than ten atoms. The optical permittivity is from r²SCAN in VASP.", "check_against_measurements": {"summary": "Barriers for holes were compared with 18 photoemission values from three groups, mostly of simple oxides on GaN. A change of insulator within one group's values was 0.63 eV off, against 1.03 eV for predicting no change, but among the metal oxides alone it was hardly better than predicting no change. Barriers for electrons failed the same check (1.6 eV off, no better than no change), and oxynitrides, the interface's own dipole and the other properties are unchecked.", "properties": {"barrier for holes": {"bar": "missed, with an error in a change of 0.63 eV, where 0.5 was allowed and predicting no change gives 1.03", "least_change_taken_as_resolved": "0.65 eV"}}, "failed": {"barrier for electrons": "an error in a change of 1.63 eV, against a bar of 0.50 and 1.60 for predicting no change"}}, "known_limit": "Against 12 measured cases on GaN and SiC, ten of this method's conduction edges were within about 0.8 eV, as often high as low. MgO's was about 3 eV too low, and that of an oxide of Al and Ti 1.5 eV too high. So a change in the barrier for electrons between insulators was no better than predicting none.", "caveats": ["By our own rule, a cell is partly crystallised if its cations' strongest Bragg peak is over half a perfect crystal's. Glassy ones have 0.15 to 0.4 of it, and some lie between.", "The hybrid's gaps of these glasses can miss those of real films by about 2 eV either way. Silica's is 9.9 eV against a measured 8.9 (Afanas'ev and Stesmans, 2000), and MgO's barriers on GaN are 2.3 eV for holes and 0.1 for electrons, against a measured 1.2 and 2.8 (Supardan and colleagues, 2019)."], "quench_ps": 14.7, "partly_crystallised": true, "density_g_cm3": 8.21, "optical_permittivity_zz": 4.215, "gap_ev": {"r2scan": 4.647, "hse06": 5.72, "dielectric_dependent_pbe0": 6.355, "dielectric_dependent_pbe0_with_vibrations": 6.101}, "cations": {"Hf": {"anions_around": 6.458, "median_bond_angstrom": 2.099}, "Y": {"anions_around": 6.9, "median_bond_angstrom": 2.345}}, "largest_force_left_ev_angstrom": 0.052, "structure_from_learned_potential": {"lattice_angstrom": [[10.779, 0.0, 0.0], [0.0, 10.779, 0.0], [0.0, 0.0, 10.779]], "sites_fractional": [["O", 0.7153, 0.5255, 0.401], ["Hf", 0.7271, 0.6662, 0.0819], ["O", 0.3622, 0.001, 0.5744], ["O", 0.1167, 0.3408, 0.0692], ["Hf", 0.3141, 0.5057, 0.4365], ["O", 0.8504, 0.9013, 0.5536], ["O", 0.7741, 0.5183, 0.1797], ["Y", 0.4389, 0.0487, 0.235], ["O", 0.4886, 0.441, 0.3937], ["O", 0.3019, 0.1501, 0.3532], ["O", 0.0955, 0.8479, 0.5221], ["O", 0.0247, 0.6009, 0.2276], ["O", 0.5194, 0.5697, 0.1694], ["O", 0.6447, 0.4215, 0.9065], ["Hf", 0.4859, 0.0709, 0.73], ["Hf", 0.5995, 0.2407, 0.987], ["O", 0.8597, 0.9052, 0.7983], ["O", 0.2092, 0.4073, 0.7773], ["Hf", 0.9842, 0.0167, 0.5001], ["O", 0.9333, 0.3385, 0.2988], ["O", 0.9889, 0.9355, 0.3187], ["O", 0.9085, 0.7004, 0.4103], ["Hf", 0.818, 0.1887, 0.2563], ["Hf", 0.2415, 0.269, 0.9322], ["Hf", 0.1662, 0.5257, 0.1392], ["O", 0.1173, 0.0471, 0.6463], ["O", 0.5666, 0.0859, 0.0787], ["O", 0.455, 0.6752, 0.4104], ["O", 0.1346, 0.8834, 0.1208], ["O", 0.6026, 0.9765, 0.6184], ["O", 0.8993, 0.1573, 0.6561], ["O", 0.8185, 0.6104, 0.9281], ["Y", 0.0333, 0.3303, 0.6554], ["Hf", 0.5885, 0.5762, 0.5282], ["O", 0.3063, 0.7469, 0.9039], ["O", 0.9928, 0.1468, 0.1689], ["Hf", 0.3945, 0.3653, 0.7026], ["O", 0.6471, 0.7645, 0.5063], ["O", 0.1789, 0.6296, 0.4645], ["Hf", 0.8966, 0.5202, 0.3407], ["Y", 0.1452, 0.785, 0.3201], ["O", 0.6277, 0.6512, 0.7115], ["O", 0.7874, 0.0105, 0.1886], ["O", 0.6701, 0.2651, 0.3455], ["O", 0.1206, 0.6827, 0.7291], ["Y", 0.7127, 0.9738, 0.9794], ["Y", 0.9645, 0.7382, 0.879], ["O", 0.2649, 0.3462, 0.5462], ["O", 0.6218, 0.8629, 0.8353], ["O", 0.2791, 0.6609, 0.203], ["Y", 0.2262, 0.871, 0.6892], ["Hf", 0.4741, 0.8647, 0.4908], ["Y", 0.7587, 0.8804, 0.3587], ["O", 0.0928, 0.6018, 0.9747], ["O", 0.8677, 0.6717, 0.6935], ["Y", 0.7035, 0.2214, 0.5517], ["O", 0.4086, 0.8828, 0.1075], ["Hf", 0.2264, 0.5821, 0.8507], ["Hf", 0.9669, 0.9673, 0.1303], ["O", 0.8273, 0.1007, 0.4224], ["Hf", 0.7571, 0.5087, 0.7791], ["O", 0.5136, 0.3429, 0.1207], ["Hf", 0.4503, 0.7394, 0.2268], ["Hf", 0.7301, 0.8265, 0.6762], ["O", 0.3095, 0.1877, 0.7325], ["Hf", 0.4847, 0.4914, 0.9944], ["Hf", 0.0106, 0.6698, 0.5613], ["O", 0.3446, 0.8705, 0.343], ["Hf", 0.2695, 0.926, 0.9909], ["Hf", 0.4811, 0.7417, 0.8194], ["Hf", 0.258, 0.1545, 0.5374], ["O", 0.9756, 0.4834, 0.5251], ["O", 0.6319, 0.1265, 0.8398], ["O", 0.2266, 0.4238, 0.2893], ["O", 0.4323, 0.3067, 0.8918], ["Hf", 0.9835, 0.0505, 0.7958], ["O", 0.9039, 0.3944, 0.8004], ["O", 0.083, 0.1859, 0.4662], ["Y", 0.9369, 0.2917, 0.986], ["O", 0.4178, 0.5485, 0.8216], ["O", 0.6447, 0.7793, 0.2081], ["O", 0.419, 0.5167, 0.5971], ["O", 0.5713, 0.664, 0.9724], ["Hf", 0.6121, 0.4262, 0.2647], ["O", 0.0766, 0.2113, 0.8525], ["O", 0.7607, 0.2619, 0.0846], ["O", 0.1096, 0.9193, 0.8654], ["O", 0.2972, 0.4685, 0.0063], ["O", 0.4077, 0.7739, 0.6498], ["O", 0.2738, 0.1138, 0.0317], ["O", 0.3803, 0.9537, 0.8327], ["Y", 0.1331, 0.2473, 0.2737], ["O", 0.857, 0.8179, 0.0532], ["O", 0.6849, 0.4232, 0.6243], ["O", 0.5691, 0.9695, 0.3646], ["O", 0.5107, 0.2322, 0.6231], ["O", 0.8997, 0.0759, 0.9638]]}, "structure_after_r2scan": {"lattice_angstrom": [[10.686, 0.015, -0.185], [0.015, 10.748, 0.143], [-0.185, 0.143, 10.89]], "sites_fractional": [["O", 0.7148, 0.5263, 0.4042], ["Hf", 0.736, 0.6663, 0.0839], ["O", 0.3669, 0.0017, 0.5751], ["O", 0.1198, 0.3395, 0.0687], ["Hf", 0.3084, 0.5069, 0.4399], ["O", 0.8705, 0.88, 0.5571], ["O", 0.7678, 0.514, 0.1854], ["Y", 0.4313, 0.0515, 0.228], ["O", 0.4864, 0.4443, 0.3994], ["O", 0.3088, 0.156, 0.3569], ["O", 0.1077, 0.8483, 0.5169], ["O", 0.0201, 0.5916, 0.2221], ["O", 0.5091, 0.5683, 0.17], ["O", 0.6449, 0.4231, 0.91], ["Hf", 0.4921, 0.0641, 0.73], ["Hf", 0.5978, 0.2408, 0.9898], ["O", 0.8546, 0.9089, 0.798], ["O", 0.2086, 0.4059, 0.7794], ["Hf", 0.9925, 0.0092, 0.4935], ["O", 0.933, 0.3337, 0.3087], ["O", 0.9971, 0.9381, 0.3156], ["O", 0.9089, 0.7033, 0.3955], ["Hf", 0.8174, 0.1868, 0.258], ["Hf", 0.2413, 0.2712, 0.9362], ["Hf", 0.1664, 0.5274, 0.1381], ["O", 0.1154, 0.0448, 0.6482], ["O", 0.5651, 0.0826, 0.0777], ["O", 0.4516, 0.6793, 0.4108], ["O", 0.1326, 0.8832, 0.1148], ["O", 0.6214, 0.9958, 0.6093], ["O", 0.8958, 0.164, 0.6542], ["O", 0.8211, 0.6103, 0.9327], ["Y", 0.0299, 0.3368, 0.6595], ["Hf", 0.5896, 0.5738, 0.5314], ["O", 0.3059, 0.7475, 0.8975], ["O", 0.9904, 0.1506, 0.1674], ["Hf", 0.397, 0.3635, 0.7054], ["O", 0.646, 0.7679, 0.5081], ["O", 0.1709, 0.6274, 0.4639], ["Hf", 0.8969, 0.5176, 0.3437], ["Y", 0.1449, 0.7819, 0.3179], ["O", 0.6279, 0.6561, 0.7166], ["O", 0.7881, 0.0079, 0.1869], ["O", 0.6708, 0.2618, 0.3456], ["O", 0.1176, 0.6848, 0.7257], ["Y", 0.7094, 0.974, 0.977], ["Y", 0.9649, 0.7409, 0.8796], ["O", 0.2594, 0.3496, 0.5497], ["O", 0.611, 0.8786, 0.8204], ["O", 0.2766, 0.6621, 0.2046], ["Y", 0.2279, 0.8708, 0.6918], ["Hf", 0.4687, 0.867, 0.4839], ["Y", 0.7583, 0.8761, 0.3561], ["O", 0.0948, 0.6039, 0.972], ["O", 0.865, 0.6712, 0.6972], ["Y", 0.7018, 0.199, 0.5512], ["O", 0.4075, 0.8803, 0.1073], ["Hf", 0.2251, 0.5816, 0.8494], ["Hf", 0.9661, 0.9702, 0.1287], ["O", 0.8251, 0.084, 0.4207], ["Hf", 0.7569, 0.5093, 0.7844], ["O", 0.5183, 0.3419, 0.1229], ["Hf", 0.4522, 0.7379, 0.2276], ["Hf", 0.7299, 0.829, 0.6741], ["O", 0.3149, 0.1857, 0.7312], ["Hf", 0.4866, 0.4934, 0.9968], ["Hf", 0.0003, 0.6835, 0.5595], ["O", 0.3392, 0.8752, 0.3381], ["Hf", 0.2677, 0.9248, 0.9877], ["Hf", 0.482, 0.7413, 0.8174], ["Hf", 0.2617, 0.1576, 0.5377], ["O", 0.9704, 0.4923, 0.53], ["O", 0.6325, 0.1308, 0.8444], ["O", 0.2254, 0.4243, 0.2913], ["O", 0.4302, 0.3099, 0.8963], ["Hf", 0.9829, 0.0515, 0.7917], ["O", 0.9068, 0.3961, 0.8048], ["O", 0.0864, 0.1773, 0.46], ["Y", 0.9374, 0.2837, 0.9864], ["O", 0.4175, 0.5503, 0.8226], ["O", 0.6483, 0.7722, 0.2092], ["O", 0.4195, 0.5172, 0.5989], ["O", 0.5765, 0.6691, 0.9754], ["Hf", 0.6063, 0.428, 0.2726], ["O", 0.0781, 0.2076, 0.8542], ["O", 0.7636, 0.2562, 0.0842], ["O", 0.1076, 0.9159, 0.8619], ["O", 0.2985, 0.4712, 0.008], ["O", 0.4103, 0.7784, 0.6479], ["O", 0.2773, 0.1114, 0.0351], ["O", 0.376, 0.9575, 0.833], ["Y", 0.1343, 0.2473, 0.274], ["O", 0.8574, 0.8194, 0.0515], ["O", 0.6807, 0.4281, 0.6316], ["O", 0.566, 0.965, 0.3572], ["O", 0.5105, 0.2316, 0.6259], ["O", 0.9018, 0.0725, 0.9612]]}, "run_times": ["r²SCAN and HSE06 on the channel's crystal in our DFT code (8 atoms): 8 s on 16 vCPUs (Intel Xeon).", "melt, quench and vibrations of the glass with PET-MAD, 6 runs (97 atoms): 1,533 to 2,542 s each on 4 vCPUs (AMD EPYC).", "r²SCAN relaxation of the glass in our DFT code, 6 runs (97 atoms): 140 to 791 s each on 16 vCPUs (AMD EPYC, Intel Xeon).", "levels of the glass in our DFT code, once with HSE06 and twice with dielectric-dependent PBE0, 6 runs (97 atoms): 467 to 721 s each on 16 vCPUs (AMD EPYC, Intel Xeon).", "melt and quench of the insulator on the channel with PET-MAD, 10 runs (274 atoms): 787 to 1,891 s each on 16 vCPUs (AMD EPYC, Intel Xeon).", "r²SCAN relaxation of the stack in our DFT code, 10 runs (370 atoms): 219 to 894 s each on 16 vCPUs (AMD EPYC, Intel Xeon)."]}